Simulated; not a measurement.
{"formula": "InAlSb2", "space_group": "P-4m2", "property": "large polarons", "method": {"name": "r²SCAN+rVV10, by Fröhlich's model and Feynman's solution of it, from the band masses, the Born charges and the vibrations at Γ, with the response to a field in r²SCAN", "program": "dft", "known_error": "In our tests on six simple semiconductors and halides, the electrons' coupling lay within 20% of the value that follows from measurements in five (listed by Devreese, arXiv:cond-mat/0004497) and was half of it in CuCl (whose measured phonon we took from memory), and holes, edges of d or f bands and compounds of Pb, Bi or Po weren't tested."}, "notes": ["Spin–orbit coupling is left out. Where the edge is made of the p, d or f levels of In or Sb, it can change a mass severalfold, and the other values change with the mass.", "Masses are in electron masses, at the polar phonons' energy from each band edge, and α is the Fröhlich coupling. The model leaves out short-range forces, which can trap a carrier whatever its α.", "The remaining notes are on the crystal's structure and ground state.", "Without spin–orbit coupling, a narrow gap in r²SCAN+rVV10 of a compound of Sb, Te, Hg or Tl can be too wide as well as too narrow.", "With spin–orbit coupling a gap in r²SCAN+rVV10 is usually too narrow, so it needn't be nearer the real one than the gap without."], "caution": "Some of these results are doubtful; see the notes after them.", "values": {"electron_frohlich_coupling": null, "electron_polaron_binding_meV": null, "electron_polaron_mass_m_e": null, "hole_frohlich_coupling": 0.127, "hole_polaron_binding_meV": 3.3, "hole_polaron_mass_m_e": 0.28, "mean_longitudinal_polar_phonon_meV": 26}, "structure": {"cell": {"a": 4.476, "c": 6.34}, "sites": [["In", "1a", 0, 0, 0], ["Al", "1c", 0.5, 0.5, 0.5], ["Sb", "2g", 0, 0.5, 0.2669]], "relaxed_in": "r²SCAN+rVV10", "starting_structure": "a calculated one from the Materials Project"}, "ground_state": {"method": "r²SCAN+rVV10", "program": "dft", "energy_above_hull_meV_per_atom": 8, "magnetic_order": "none"}, "notes_on_the_results": {"notes": ["ε∞ is 11.98 and ε₀ is 13.7, and 1/ε∞ − 1/ε₀, as a mean over directions, is 0.0104. The longitudinal polar modes that screen most lie between 22 and 40 meV.", "Electrons, at R: the conductivity mass is 0.14, and α uses ⟨√m⟩² = 0.14. Summed over the polar modes, α is 0.09, and with a mean phonon of 26 meV the length √(ħ/2mω) is 32.0 Å. The polaron is bound by 2.4 meV, and its mass is 0.14. None of these numbers for the electrons counts as a value, since in r²SCAN+rVV10 another valley at Γ, or a flat stretch of the band, lies within 0.05 eV of their edge, and the model leaves that out.", "Holes, at Γ: the conductivity mass is 0.27, and α uses ⟨√m⟩² = 0.26, over 2 bands. Summed over the polar modes, α is 0.13, and with a mean phonon of 26 meV the length √(ħ/2mω) is 23.6 Å. The polaron is bound by 3.3 meV, and its mass is 0.28. With the band's anisotropy, the coupling is taken to add to the polaron's mass as α = 0.14 would in a round band. By direction and band, the masses run from about 0.051 to 1.5 or more, so one mass stands for them only roughly.", "With so narrow a calculated gap, ε∞ and a light band's mass can be far off, and the polarons' values with them.", "The remaining notes are on the crystal's structure and ground state.", "The crystal lies 8 meV per atom above another structure of this formula, one from Alexandria in space group I-42d."]}, "run_times": {"this_property": ["r²SCAN+rVV10 finite-difference Γ-point phonons with their ground state (4 atoms, 245 k-points): 20 s on 16 vCPUs (AMD EPYC).", "r²SCAN DFPT permittivity and Born charges with their ground state (4 atoms, 245 k-points, 245-point k-mesh for the density and further k-points of its own for the field's response): 38 s on 4 vCPUs (Intel Xeon).", "r²SCAN+rVV10 single point with band energies, 5 runs (4 atoms, 72 k-points): from 4 s (bands at 13 k-points) to 9 s (bands at 49 k-points) on 4 vCPUs (AMD EPYC), summing to 34 s.", "Together these used 10 vCPU-minutes."]}}